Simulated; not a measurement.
{"formula": "C20H44Li2N4", "space_group": "P-1", "property": "point defect", "of": {"defect": "H vacancy", "site_is_one_of": [["H", "2i", 0.0647, 0.9706, 0.8536], ["H", "2i", 0.0854, 0.5089, 0.4011], ["H", "2i", 0.1257, 0.3059, 0.5241], ["H", "2i", 0.1324, 0.2267, 0.6822], ["H", "2i", 0.1105, 0.9549, 0.5938], ["H", "2i", 0.1389, 0.2401, 0.2889], ["H", "2i", 0.1625, 0.6755, 0.8745], ["H", "2i", 0.1884, 0.9346, 0.0448], ["H", "2i", 0.1958, 0.9189, 0.3473], ["H", "2i", 0.2186, 0.7887, 0.6291], ["H", "2i", 0.2614, 0.5736, 0.7309], ["H", "2i", 0.2784, 0.5091, 0.9014], ["H", "2i", 0.3062, 0.1407, 0.8811], ["H", "2i", 0.3332, 0.362, 0.3018], ["H", "2i", 0.3532, 0.1608, 0.3032], ["H", "2i", 0.359, 0.6293, 0.425], ["H", "2i", 0.3651, 0.7728, 0.1592], ["H", "2i", 0.4018, 0.9268, 0.5244], ["H", "2i", 0.4165, 0.3176, 0.0637], ["H", "2i", 0.4494, 0.5925, 0.1792], ["H", "2i", 0.4605, 0.1249, 0.077], ["H", "2i", 0.4412, 0.2201, 0.6548]]}, "method": {"name": "HSE06 supercell at one k-point, with the atoms held where r²SCAN+rVV10 left them after a search in PBEsol, and corrected for its size", "program": "VASP 6.6.1, with our DFT code for the band gap and the permittivities, and pydefect 0.10.1 for the correction"}, "notes": ["Charges from +3 to −1 were calculated, in a supercell of 140 atoms whose images lie 9.5 Å apart. There, at one mean-value k-point, away from Γ, VASP relaxed ten defect structures with PBEsol, and then, with r²SCAN+rVV10, the best at each charge that the defect held. A relaxation stops, often at its first step in the second functional, once it is predicted to gain under 4 meV more in the first or 8 meV in the second, and that gain is counted. One that runs out of steps may have up to 50 meV left. The size correction (after Kumagai and Oba) uses a static permittivity of 2.8 to 3.0 by axis. Of the 22 sites that H has, only three were calculated.", "The remaining notes are on the crystal's structure and ground state.", "The gap in r²SCAN+rVV10 is typically 20 to 30% too narrow, by our tests."], "caution": "Some of these results are doubtful; see the notes after them.", "values": {"host_band_gap_eV": 4.34, "stable_charges": [0, -1], "transition_levels": [{"charges": "0/-1", "above_valence_band_eV": 2.64, "below_conduction_band_eV": 1.7}]}, "structure": {"cell": {"a": 7.674, "b": 8.805, "c": 9.04, "alpha": 108.26, "beta": 111.68, "gamma": 91.66}, "sites": [["Li", "2i", 0.0519, 0.3752, 0.0087], ["C", "2i", 0.0004, 0.4388, 0.6948], ["C", "2i", 0.043, 0.2803, 0.5921], ["C", "2i", 0.0923, 0.0109, 0.9886], ["C", "2i", 0.1399, 0.8369, 0.5296], ["C", "2i", 0.1853, 0.5558, 0.8068], ["C", "2i", 0.2572, 0.2382, 0.2498], ["C", "2i", 0.2627, 0.8544, 0.4348], ["C", "2i", 0.2862, 0.6871, 0.3296], ["C", "2i", 0.3513, 0.191, 0.0186], ["C", "2i", 0.4223, 0.709, 0.2486], ["N", "2i", 0.1058, 0.5856, 0.2078], ["N", "2i", 0.1878, 0.1803, 0.0639], ["H", "2i", 0.0647, 0.9706, 0.8536], ["H", "2i", 0.0854, 0.5089, 0.4011], ["H", "2i", 0.1257, 0.3059, 0.5241], ["H", "2i", 0.1324, 0.2267, 0.6822], ["H", "2i", 0.1105, 0.9549, 0.5938], ["H", "2i", 0.1389, 0.2401, 0.2889], ["H", "2i", 0.1625, 0.6755, 0.8745], ["H", "2i", 0.1884, 0.9346, 0.0448], ["H", "2i", 0.1958, 0.9189, 0.3473], ["H", "2i", 0.2186, 0.7887, 0.6291], ["H", "2i", 0.2614, 0.5736, 0.7309], ["H", "2i", 0.2784, 0.5091, 0.9014], ["H", "2i", 0.3062, 0.1407, 0.8811], ["H", "2i", 0.3332, 0.362, 0.3018], ["H", "2i", 0.3532, 0.1608, 0.3032], ["H", "2i", 0.359, 0.6293, 0.425], ["H", "2i", 0.3651, 0.7728, 0.1592], ["H", "2i", 0.4018, 0.9268, 0.5244], ["H", "2i", 0.4165, 0.3176, 0.0637], ["H", "2i", 0.4494, 0.5925, 0.1792], ["H", "2i", 0.4605, 0.1249, 0.077], ["H", "2i", 0.4412, 0.2201, 0.6548]], "relaxed_in": "r²SCAN+rVV10", "starting_structure": "a measured one from the Crystallography Open Database"}, "ground_state": {"method": "r²SCAN+rVV10", "program": "our DFT code", "energy_above_hull_meV_per_atom": 102, "magnetic_order": "none"}, "notes_on_the_results": {"notes": ["VASP then ran HSE06 on three of the defect's structures and on the perfect cell, with the atoms held. Those are the states that were stable in r²SCAN or might become so, and the hybrid hasn't tested any other charge. The valence-band top is the perfect cell's highest level, moved by r²SCAN's step from its k-point to the true top, and the gap of 4.3 eV is HSE06's by our DFT code.", "As the Fermi level rises through the gap, the defect's charge goes from 0 to −1. (0/−1) lies 2.64 eV above the valence-band top and 1.70 eV below the conduction-band bottom. No positive state was found to be stable in the gap (though the crossing (+1/0) lies only 0.33 eV inside the valence band).", "Counting from the valence-band top, the study from r²SCAN+rVV10's energies, in the same gap, has (0/−1) at 2.51 eV.", "At a charge of 0, with one unpaired electron and 69% of the atoms' spin on one C, its nearest C (at first 1.10 Å away) moves about 0.3 Å outwards. At a charge of −1, its nearest C (at first 1.10 Å away) moves about 0.1 Å outwards.", "At a charge of +1, HSE06 leaves a force of 1.3 eV/Å, net of any in the perfect cell, on an atom of a localised state that misses being stable by 0.33 eV, so that state might gain up to some tenths of an eV by relaxing.", "It didn't settle on every site, so a lower one may have been missed.", "HSE06 often makes so wide a gap too narrow, by a few tenths of an eV or, in the widest, by over 2 eV, so levels may lie further from one edge or both than is given, and one just inside the true gap may be missed.", "The remaining notes are on the crystal's structure and ground state.", "Its volume ends 6% smaller than in the measured structure from which it began. The calculation leaves out thermal and zero-point expansion."], "on_the_method": {"known_error": "This sort of defect wasn't checked systematically, but donors' levels deeper than 0.1 eV were 0.3 eV from measured ones on average, and anion vacancies' 0.5 eV."}}, "run_times": {"this_property": ["Our DFT code, r²SCAN single point, 2 runs (70 atoms): 7 s (3×3×3 k-mesh) and 21 s (80 k-points) on 16 vCPUs (AMD EPYC).", "Our DFT code, r²SCAN single point with band energies, 3 runs (70 atoms, 3×3×3 k-mesh): from 16 s (bands at 59 k-points) to 35 s (bands at 107 k-points) on 16 vCPUs (AMD EPYC), summing to 73 s.", "Our DFT code, HSE06 single point with band energies (70 atoms, 12 k-points, bands at 3 k-points): 2.4 min on 16 vCPUs (AMD EPYC).", "Our DFT code, r²SCAN single point with band energies (70 atoms, 36 k-points, bands at 4 k-points): 6 s on 16 vCPUs (AMD EPYC).", "Our DFT code, r²SCAN DFPT Γ-point phonons, permittivity and Born charges with their ground state (70 atoms, 3×3×3 k-mesh, further k-points of its own for the field's response): 1.7 min on 16 vCPUs (AMD EPYC).", "pydefect, finite-size charge corrections, 9 runs: 2 to 3 s each on 4 vCPUs, summing to 20 s.", "Its runs, timed or not, include those on the perfect crystal, and the semilocal search for the defect's structures."]}}